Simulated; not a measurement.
{"formula": "TiNF", "space_group": "Pmmn", "property": "orbital make-up of the electronic states", "method": {"name": "r²SCAN+rVV10, with Löwdin's projections of the states", "program": "our DFT code", "known_error": "In our tests on 61 crystals, our DFT code and VASP agreed within 0.05 eV on a centre and 1 point on a share nine times in ten, but another choice of orbitals often changes a share by 10 to 60% of itself, and typically moves a centre by 0.1 eV, or by 0.3 for an early metal's d and 0.7 for a metal's p."}, "notes": ["Our DFT code projects the states on free atoms' orbitals, made orthogonal by Löwdin's method, and our own script averages over energy, so counts and shares are approximate.", "A shell's centre is the mean energy of the middle 80% of its filled states, over all its element's atoms, and its marks are the means around their 10% and 90% points. Its count includes its share of the bonds, so a formally empty shell has one too.", "What a shell has below the lowest energy that is counted, as in the 2s bands of N, O and F, is left out, so its count can be short.", "Energies are from the valence-band top, and states are counted down to −12 eV. A shell may have gaps between its marks, so its centre is a mean and needn't be a level. Weight in a distant band can pull a mark far out, and the centre too.", "The shares of the highest filled and the lowest empty state are means over any states that are degenerate with them. Those within 0.3 eV can differ, since a flatter band nearby can outweigh that state.", "The rest of the states lies in shells that aren't named, such as most elements' outer s, or in no orbital, as between the atoms. Most metals' empty p shells aren't projected on, so their neighbours' counts and shares take in part of that weight."], "caution": "The crystal's structure or ground state is in some doubt; see the notes after the results.", "values": {"filled_shells": {"Ti 3d": {"electrons_per_atom": 2.0, "centre_eV": -4.23, "lower_mark_eV": -6.2, "upper_mark_eV": -2.1}, "N 2p": {"electrons_per_atom": 4.1, "centre_eV": -3.31, "lower_mark_eV": -5.6, "upper_mark_eV": -1.5}, "F 2p": {"electrons_per_atom": 5.6, "centre_eV": -5.58, "lower_mark_eV": -6.4, "upper_mark_eV": -3.8}}, "shares_within_0.3_eV_of_the_valence_band_top_percent": {"N 2p": 89, "Ti 3d": 8, "the rest": 3}, "shares_within_0.3_eV_of_the_conduction_band_bottom_percent": {"Ti 3d": 90, "N 2p": 8, "F 2p": 1, "the rest": 1}, "shares_of_the_highest_filled_state_percent": {"N 2p": 96, "Ti 3d": 1, "the rest": 2}, "shares_of_the_lowest_empty_state_percent": {"Ti 3d": 100}}, "structure": {"origin_choice": 2, "cell": {"a": 3.049, "b": 3.927, "c": 5.692}, "sites": [["Ti", "2a", 0.25, 0.25, 0.1435], ["N", "2b", 0.25, 0.75, 0.082], ["F", "2b", 0.25, 0.75, 0.6233]], "relaxed_in": "r²SCAN+rVV10", "starting_structure": "a calculated one from the Materials Project"}, "ground_state": {"method": "r²SCAN+rVV10", "program": "our DFT code", "energy_above_hull_meV_per_atom": 60, "magnetic_order": "none"}, "notes_on_the_results": {"notes": ["The remaining notes are on the crystal's structure and ground state.", "The crystal's relaxation moved far from the starting structure.", "Another structure of this formula, one built by analogy with a form of ZrNF, in space group P4/nmm, lies 22 meV per atom below the crystal.", "At its size, the gap in r²SCAN+rVV10 is typically 20 to 40% too narrow, by our tests, and can be under half the real one."]}, "run_times": {"this_property": ["Our DFT code, r²SCAN+rVV10 single point with density of states (6 atoms, 400 k-points, 2,520-point k-mesh for the density of states): 9 s on 16 vCPUs (AMD EPYC)."]}}